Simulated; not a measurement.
{"formula": "SrAu2SnS4", "space_group": "I222", "property": "electronic permittivity and Born charges", "method": {"name": "HSE06 perturbation theory, with the ions held, on the structure from r²SCAN+rVV10", "program": "dft", "known_error": "In our tests of HSE06 on 19 crystals without moments, the electronic permittivity was typically 2% from the measured one, and at worst 35% too low."}, "notes": ["The indices and the reflectance, at normal incidence, hold well below the gap and above the vibrations, and the polarisability is by Clausius and Mossotti's relation. A single permittivity is a mean over directions, and the single index and the reflectance follow from the mean electronic permittivity. The principal indices are listed lowest first, and the birefringence is their spread.", "Tensors have x along a and y in the plane of a and b, and a Born tensor is that of the atom at its site's listed position, with a row for each direction of the field.", "The structure's stability wasn't tested in HSE06.", "The values leave out spin–orbit coupling."], "caution": "Some of these results are doubtful; see the notes after them.", "values": {"electronic_permittivity": 5.94, "refractive_index": 2.44, "principal_refractive_indices": [2.273, 2.427, 2.599], "birefringence": 0.326, "reflectance_below_the_gap": 0.175, "electronic_polarisability_Å3_per_formula_unit": 29.6, "electronic_permittivity_tensor": [[6.76, 0, 0], [0, 5.17, 0], [0, 0, 5.89]], "born_charges_e": [{"site": "Sr", "mean": 2.72, "tensor": [[2.26, 0, 0], [0, 3.25, 0], [0, 0, 2.64]]}, {"site": "Au", "mean": 0.4, "tensor": [[0.6, 0, 0.11], [0, -0.01, 0], [0.24, 0, 0.61]]}, {"site": "Sn", "mean": 3.04, "tensor": [[3.82, 0, 0], [0, 3.08, 0], [0, 0, 2.23]]}, {"site": "S", "mean": -1.64, "tensor": [[-1.82, 0.27, 0.47], [-0.11, -1.58, -0.11], [0.19, -0.21, -1.52]]}]}, "structure": {"cell": {"a": 6.514, "b": 7.61, "c": 8.038}, "sites": [["Sr", "2a", 0, 0, 0], ["Au", "4h", 0.5, 0.3048, 0], ["Sn", "2d", 0, 0.5, 0], ["S", "8k", 0.212, 0.3086, 0.83]], "relaxed_in": "r²SCAN+rVV10", "starting_structure": "a calculated one, made by putting other elements into a structure from the Materials Project or the Crystallography Open Database and relaxing it with the learned potential PET-OMat"}, "ground_state": {"method": "r²SCAN+rVV10", "program": "dft", "energy_above_hull_meV_per_atom": 57, "magnetic_order": "none"}, "notes_on_the_results": {"notes": ["Light that passes straight through the layers has indices of 2.273 and 2.599, which differ by 0.326.", "Where the gap without exact exchange is narrow or closed, as it is here, HSE06's electronic permittivity can be far off.", "The remaining notes are on the crystal's structure and ground state.", "At its size, the gap in r²SCAN+rVV10 is typically 20 to 40% too narrow, by our tests, and can be under half the real one."]}, "run_times": {"this_property": ["HSE06 single point (8 atoms, 3×3×3 k-mesh): 16 s on 16 vCPUs (Intel Xeon).", "HSE06 DFPT permittivity and Born charges with their ground state (8 atoms, 3×3×3 k-mesh, further k-points of its own for the field's response): 6.5 min on 16 vCPUs (Intel Xeon).", "Together these used 1.8 vCPU-hours."]}}